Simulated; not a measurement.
{"formula": "Nb6ZnIn", "space_group": "Cmmm", "property": "relaxed structure and formation energy", "method": {"name": "r²SCAN", "program": "dft", "known_error": "On alloys and other crystals with few anions or none in our tests, it missed measured formation enthalpies by 0.05 eV per atom and volumes by 1.5% on average. Its competing phases and elements may have used any of our builds. Put on one zero, their energies agreed within 0.13 meV per atom in nine of ten, but about one magnetic run in fifty ended in another state."}, "notes": ["The hull is built from a list of measured and predicted phases of these elements, in the same method. Most of those were relaxed by a learned potential and then loosely by DFT, which in a few left the potential's cell as it was.", "In our tests the cohesive energies of 22 transition metals missed by 0.4 eV per atom on average, and a compound carries its elements' errors in proportion.", "The states at the Fermi level are averaged over about 0.1 eV.", "A label such as Nb1 counts that element's sites, in the structure's order.", "The formation energy is relative to bcc Nb, hcp Zn and tetragonal In.", "Our list of phases has no other structure of this formula, so none was compared."], "values": {"formation_energy_eV_per_atom": -0.041, "energy_above_hull_meV_per_atom": 49, "cohesive_energy_eV_per_atom": 5.35, "band_gap_eV": 0.0, "states_at_fermi_level_per_eV_per_atom": 0.64, "unenhanced_sommerfeld_coefficient_mJ_per_K2_per_mol_of_atoms": 1.5, "density_g_per_cm3": 8.58, "volume_Å3_per_atom": 17.85, "magnetic_order": "none", "dimensions_of_bonding": 3, "is_polar": false, "nearest_neighbours_Å": {"Nb–Zn": 2.79, "Nb–Nb": 2.82, "Nb–In": 2.87}, "neighbours": {"Nb1": "8 Nb (4 at 2.86 and 4 at 3.15 Å), 2 Zn at 2.87 Å and 2 In at 2.87 Å", "Nb2": "2 Zn at 2.79 Å, 9 Nb at 2.82 to 3.40 Å and 2 In at 2.92 Å", "Nb3": "8 Nb (2 at 2.82, 4 at 2.86 and 2 at 2.92 Å), 2 In at 3.13 Å and 2 Zn at 3.16 Å", "Zn": "12 Nb (4 at 2.79, 4 at 2.87 and 4 at 3.16 Å)", "In": "12 Nb (4 at 2.87, 4 at 2.92 and 4 at 3.13 Å) [cuboctahedron]"}, "shortest_distances_of_other_pairs_Å": {"Zn–In": 3.61}, "lowest_mixture_of_other_formulas": [{"formula": "Nb3In", "space_group": "P4/mmm", "share_of_atoms": 0.5, "formation_energy_eV_per_atom": -0.085, "structure_is_from": "Alexandria"}, {"formula": "Nb", "share_of_atoms": 0.268}, {"formula": "Nb6Zn7", "space_group": "R-3m", "share_of_atoms": 0.232, "formation_energy_eV_per_atom": -0.204, "structure_is_from": "the Materials Project"}], "energy_above_that_mixture_meV_per_atom": 49}, "structure": {"cell": {"a": 7.217, "b": 8.925, "c": 4.433}, "sites": [["Nb", "4e", 0.25, 0.25, 0], ["Nb", "4h", 0.2358, 0, 0.5], ["Nb", "4j", 0, 0.2519, 0.5], ["Zn", "2a", 0, 0, 0], ["In", "2b", 0.5, 0, 0]], "relaxed_in": "r²SCAN", "before_relaxation": {"source": "a calculated one from the Alexandria database", "space_group": "Cmmm", "cell": {"a": 7.238, "b": 8.985, "c": 4.468}, "sites": [["Nb", "4e", 0.25, 0.25, 0], ["Nb", "4h", 0.2358, 0, 0.5], ["Nb", "4j", 0, 0.2519, 0.5], ["Zn", "2a", 0, 0, 0], ["In", "2b", 0.5, 0, 0]]}}, "notes_on_the_results": {"notes": ["DFT reaches this structure both by itself and after a learned potential has taken the relaxation's first steps. No distortion of lower symmetry was looked for, except any that an order of spins or orbitals brings, so the crystal may be unstable against one.", "No lower state came from starting with parallel spins."]}, "run_times": {"relaxation_and_ground_state": ["The learned potential PET-MAD, first guess at the structure, which DFT may not use (8 atoms): 10 s on 4 vCPUs (Intel Xeon).", "r²SCAN single point, 6 runs (8 atoms): from 5 s (64 k-points, spin-polarised) to 17 s (216 k-points, spin-polarised, light settings) on 4 vCPUs (AMD EPYC), summing to 65 s.", "r²SCAN relaxation, 2 runs (8 atoms, 250 k-points): 6 s (2 steps) and 9 s (7 steps) on 16 vCPUs (AMD EPYC).", "r²SCAN relaxation (8 atoms, 90 k-points, 5 steps): 14 s on 4 vCPUs (AMD EPYC).", "r²SCAN single point with band energies (8 atoms, 336 k-points, bands at 272 k-points): 11 s on 16 vCPUs (AMD EPYC).", "Together these used 13 vCPU-minutes."]}}